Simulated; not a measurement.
{"formula": "Ca2CoIr2", "space_group": "Immm", "property": "Mössbauer parameters", "of": {"nucleus": "193Ir"}, "method": {"name": "r²SCAN", "program": "dft", "known_error": "These runs use the DFT code's usual PAW data, as the ground state did."}, "notes": ["The hyperfine field rests on the calculated magnetic order, leaves out its orbital and dipolar parts, which can be as large, and isn't given as a value. It has hardly been tested at this nucleus, and may be several times off.", "Spin–orbit coupling is left out, which can move the gradients at and beside Ir. In our tests it moved some heavy elements' by next to nothing, and Bi's in Bi₂Se₃ by over half.", "The gradients are those of the magnetic state, whose order, uneven filling of the orbitals or slight distortion can give a site a gradient or an asymmetry that the structure's symmetry forbids.", "The remaining notes are on the crystal's structure and ground state.", "r²SCAN puts the magnetic metals Cr, Fe and Co too low in energy beside many of their compounds, so one that has been made can seem unstable, most of all where that element is among its competing phases.", "r²SCAN can give a metal moments that are too large, or that the real one lacks, and can choose the wrong order."], "structure": {"cell": {"a": 4.249, "b": 5.148, "c": 9.133}, "sites": [["Ca", "4i", 0, 0, 0.303], ["Co", "2b", 0, 0.5, 0.5], ["Ir", "4g", 0, 0.26, 0]], "relaxed_in": "r²SCAN", "starting_structure": "a calculated one from the Alexandria database"}, "values": {"sites": {"Ir": {"isomer_shift_mm_per_s": 2.19, "quadrupole_splitting_mm_per_s": 2.71, "Vzz_1e21_V_per_m2": 17.4, "asymmetry": 0.25, "Vzz_axis": "along c", "contact_hyperfine_field_T": null}}}, "ground_state": {"method": "r²SCAN", "program": "dft", "energy_above_hull_meV_per_atom": 5, "magnetic_order": "antiferromagnetic"}, "notes_on_the_results": {"notes": ["The parameters are for atoms at rest. Velocities are for the γ ray of 73 keV. The splitting has the sign of eQVzz, for the ground level's tabulated quadrupole moment Q of +751 mb (Stone, IAEA, INDC(NDS)-0833, 2021).", "At Ir the calculation gives a contact hyperfine field of size 0.6 T.", "By Löwdin's projections in the DFT code, Ir's d orbitals hold 8.12 electrons, and dxy + dx²−y² − (dxz + dyz)/2 − dz² is −0.24, with z along the axis of Vzz. These counts move charge from anions to cations, so they compare only between sites with like neighbours, and to about 0.03 electron. A positive imbalance makes Vzz more positive, but uneven p orbitals, which aren't counted, often outweigh it.", "The isomer shift is against Ir metal, from the density at the nucleus by a straight line that is fitted to the measured shifts of 7 sites. So few sites make the known error itself unsure, and five of them are complex ions, which we calculated in salts of our own choice."]}, "run_times": {"this_property": ["r²SCAN single point with electric field gradients (10 atoms, 2,000 k-points, spin-polarised): 9.2 min on 16 vCPUs (Intel Xeon).", "r²SCAN single point with electric field gradients on a coarser k-mesh as a check (10 atoms, 1,000 k-points, spin-polarised): 2.6 min on 16 vCPUs (Intel Xeon).", "r²SCAN single point (10 atoms, 432 k-points, spin-polarised): 72 s on 16 vCPUs (AMD EPYC).", "Together these used 3.5 vCPU-hours."]}}